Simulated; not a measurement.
{"formula": "CdCO3", "space_group": "R-3c", "property": "the elastic constants, and the bulk, shear and Young's moduli, in a hybrid", "method": {"name": "small strains in a hybrid, starting from the crystal as relaxed in B3LYP", "program": "dft", "run_in": "B3LYP", "as_run": ["The DFT code strained the relaxed crystal in B3LYP. Its stresses are corrected for a coarse k-mesh by runs of r²SCAN."], "by_quantity": ["bulk modulus: B3LYP, Hill's mean"], "in_general": "The crystal is strained slightly along each independent direction, in the hybrid that relaxed it and its own magnetic order. Each cell's atoms are relaxed on a coarse k-mesh, and r²SCAN's change of stress on a fine one corrects for that, except in a magnetic or correlated insulator, or where a strain nearly closes r²SCAN's gap. The moduli are Hill's means at 0 K. The DFT code relaxes the crystal and each strained cell's atoms, and gives the stresses. Our own scripts combine them and fit the constants."}, "notes": ["The DFT code strained the relaxed crystal in B3LYP. Its stresses are corrected for a coarse k-mesh by runs of r²SCAN."], "values": {"bulk_modulus_in_GPa": 95, "shear_modulus_in_GPa": 35, "Young's_modulus_in_GPa": 93}, "structure": {"cell": {"a": 4.979, "c": 16.665}, "sites": [["Cd", "6b", 0, 0, 0], ["C", "6a", 0, 0, 0.25], ["O", "18e", 0.258, 0, 0.25]], "relaxed_in": "B3LYP", "starting_structure": "a measured one from the Crystallography Open Database"}, "notes_on_the_results": {"notes": ["Elastic constants in GPa (atoms relaxed under strains of about 1%, x along a and y in the plane of a and b): C₁₁ = 176, C₁₂ = 88.1, C₁₃ = 69.0, C₃₃ = 101, C₄₄ = 31.7, C₁₄ = 9.8.", "A polycrystal, by Hill's mean: bulk modulus 95.4 GPa, shear modulus 34.8 GPa, Young's modulus 93.1 GPa, Poisson's ratio 0.34.", "Held at the hybrid's lattice and not its own, and with its atoms relaxed, r²SCAN gives a bulk modulus of 88.8 GPa and a shear modulus of 33.4 GPa."]}, "run_times": {"this_calculation": ["r²SCAN relaxation in a fixed cell for the elastic constants (10 atoms, 196 k-points, 3 steps): 15 s on 4 vCPUs (Intel Xeon).", "r²SCAN relaxation in a fixed cell for the elastic constants, 4 runs (10 atoms, 196 k-points): from 18 s (6 steps) to 34 s (5 steps) on 16 vCPUs, summing to 89 s.", "B3LYP relaxation in a fixed cell for the elastic constants, 4 runs (10 atoms, 25 k-points): from 17 s (2 steps) to 2.2 min (3 steps) on 16 vCPUs, summing to 4.2 min.", "r²SCAN single point for the elastic constants, 8 runs (10 atoms): from 3 s (25 k-points) to 8 s (196 k-points) on 4 vCPUs (Intel Xeon), summing to 43 s.", "Together these used 94 vCPU-minutes."]}}